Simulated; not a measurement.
{"formula": "Nb3V2W2", "space_group": "C2/m", "property": "orbital make-up of the electronic states", "method": {"name": "r²SCAN, with Löwdin's projections of the states", "program": "our DFT code", "known_error": "In our tests on 61 crystals, our DFT code and VASP agreed within 0.05 eV on a centre and 1 point on a share nine times in ten, but another choice of orbitals often changes a share by 10 to 60% of itself, and typically moves a centre by 0.1 eV, or by 0.3 for an early metal's d and 0.7 for a metal's p."}, "notes": ["Our DFT code projects the states on free atoms' orbitals, made orthogonal by Löwdin's method, and our own script averages over energy, so counts and shares are approximate.", "A shell's centre is the mean energy of the middle 80% of its filled states, over all its element's atoms, and its marks are the means around their 10% and 90% points. Its count includes its share of the bonds, so a formally empty shell has one too.", "Energies are from the Fermi level, and states are counted down to −17 eV. A shell may have gaps between its marks, so its centre is a mean and needn't be a level. Weight in a distant band can pull a mark far out, and the centre too.", "Densities of states are of both spins, and are converged to about 5%, except beside narrow peaks and in dips. Those at the Fermi level are averaged over about 0.1 eV, so beside a steep edge they take in its tail.", "The rest of the states lies in shells that aren't named, such as most elements' outer s, or in no orbital, as between the atoms. Most metals' empty p shells aren't projected on, so their neighbours' counts and shares take in part of that weight.", "These states are calculated without spin–orbit coupling, which would split W 5d."], "values": {"filled_shells": {"Nb 4d": {"electrons_per_atom": 4.3, "centre_eV": -1.91, "lower_mark_eV": -3.8, "upper_mark_eV": -0.4}, "V 3d": {"electrons_per_atom": 3.9, "centre_eV": -1.28, "lower_mark_eV": -3.2, "upper_mark_eV": -0.2}, "W 5d": {"electrons_per_atom": 5.0, "centre_eV": -2.2, "lower_mark_eV": -3.9, "upper_mark_eV": -0.6}}, "states_at_the_fermi_level_per_eV_per_atom": 1.1, "mean_states_per_eV_per_atom_in_ranges_from_the_fermi_level": {"−1.5 to 0 eV": 1.39, "−0.3 to 0 eV": 1.36, "0 to 0.3 eV": 0.89, "0 to 1.5 eV": 0.58}, "shares_at_the_fermi_level_percent": {"V 3d": 38, "Nb 4d": 34, "W 5d": 14, "the rest": 14}, "states_at_the_fermi_level_per_eV_per_atom_of_its_element": {"Nb 4d": 0.88, "V 3d": 1.47, "W 5d": 0.53}}, "structure": {"cell": {"a": 10.052, "b": 3.163, "c": 7.151, "beta": 98.74}, "sites": [["Nb", "2a", 0, 0, 0], ["Nb", "4i", 0.1377, 0, 0.4273], ["V", "4i", 0.4216, 0, 0.2837], ["W", "4i", 0.2815, 0, 0.8583]], "relaxed_in": "r²SCAN", "starting_structure": "a calculated one from the Alexandria database"}, "ground_state": {"method": "r²SCAN", "program": "our DFT code", "energy_above_hull_meV_per_atom": 79, "magnetic_order": "none"}, "notes_on_the_results": {"notes": ["Within 1.5 eV of the Fermi level the density of states, per eV and atom and averaged over about 0.1 eV, is highest (1.65) at −0.40 eV. It stays above half of that from −2.18 to +0.18 eV, which reaches beyond those 1.5 eV. Within 1.5 eV of the Fermi level it is lowest (0.42) at +1.05 eV."]}, "run_times": {"this_property": ["Our DFT code, r²SCAN single point with density of states (7 atoms, 720 k-points, 4,840-point k-mesh for the density of states): 42 s on 16 vCPUs (AMD EPYC)."]}}